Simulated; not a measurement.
{"material": "amorphous In₄₆Sn₂₉Ga₂₅ oxide", "family": "amorphous oxide semiconductors", "design": {"base": "In", "second": "Sn", "second_percent": 29, "third": "Ga", "third_percent": 25, "fourth": null, "fourth_percent": 0}, "nominal_atomic_percent": {"Ga": 9.45, "In": 17.39, "O": 62.19, "Sn": 10.96}, "method": "One cell of this glass, which learned potentials quenched from the melt and DFT then relaxed. One cell's values scatter about the glass's. Springs kept the hot anions from pairing. So fast a quench leaves more disorder than a real glass has, and the composition may really crystallise or unmix. VASP then calculated the cells in r²SCAN+rVV10 at one k-point, without spin. A cell counts as relaxed if no force is over 0.15 eV/Å. A learned potential proposes how the ions follow a strain or a field, and directions in which it slides are pinned. That can leave one cell's modulus a fifth too high. The moduli are Voigt's averages, an upper bound. Neighbours are counted within 1.32 times the cation's usual distance to its three nearest anions, and their means are over the cations. The mean bond length averages each kind of bond's median. The formation energy is from the elements' crystals and molecules, whose runs had their own cutoff and k-meshes, with no correction. The electrons' responses are plain r²SCAN's. ε∞ is from our DFT code, by perturbation theory on a 3×3×3 mesh, with the cells as VASP had relaxed them. The ions' part of κ is VASP's, with Born charges from a finite field at one k-point. The spectrum is VASP's, of independent electrons on a 3×3×3 mesh, with the empty bands raised by HSE06's shift. Tauc's line is fitted where α is 30,000 to 200,000 per cm, and no gap is given where it ends well below the cells' lowest transitions. The index is at 633 nm, from our DFT code's ε∞, with that spectrum's dispersion.", "check_against_measurements": {"summary": "Against measurements on dense films and bulk glasses of oxides and oxynitrides, this method's mean error, and its root-mean-square error in a change, were: density 1% low and 5% (45 cases); Young's modulus 18% low and 21% (29 cases); index 1% high and 3% (34 cases); dielectric constant κ 3% low and 37% (76 cases); Tauc gap 13% low and 23% (31 cases, and 1 with no value). Over amorphous materials of all sorts, they were 1% high and 2% for 50 bond lengths, and 1% high and 13% for 53 coordination numbers. No formation energy or thermal conductivity was compared. Those cases had ε∞ from VASP's finite field at one k-point, so the index and κ with our DFT code's ε∞ haven't been compared with measurements.", "properties": {"density": {"bar": "met", "least_change_taken_as_resolved": "12%"}, "Young's modulus": {"bar": "missed, with an error in a change of 21% (23% among films), against a bar of 11% and 64% for predicting no change", "least_change_taken_as_resolved": "26%"}, "refractive index": {"bar": "missed, with an error in a change of 4.1% among films, against a bar of 3.5% and 19% for predicting no change", "least_change_taken_as_resolved": "7%"}, "dielectric constant κ": {"bar": "missed, with an error in a change of 37% (45% among films), against a bar of 15% and 90% for predicting no change", "least_change_taken_as_resolved": "57%"}, "mean bond length": {"bar": "missed, with an error in a change of 2.7% among films, against a bar of 2% and 22% for predicting no change", "least_change_taken_as_resolved": "4%"}, "mean coordination number": {"bar": "missed, with an error in a change of 13% (15% among films), against a bar of 10% and 69% for predicting no change", "least_change_taken_as_resolved": "17%"}}}, "atoms_in_the_cell": {"Ga": 9, "In": 17, "O": 61, "Sn": 11}, "density_g_per_cm3": 6.229, "youngs_modulus_gpa": 102.626, "mean_coordination": 5.378, "mean_bond_length_angstrom": 2.074, "formation_energy_ev_per_atom": -1.792, "static_dielectric_constant": 13.088, "refractive_index": 2.081, "bulk_modulus_gpa": 91.505, "shear_modulus_gpa": 39.078, "electronic_dielectric_constant": 4.116, "hse06_gap_between_levels_at_gamma_ev": 2.433, "failures": [], "structure_from_the_learned_potential": {"cubic_cell_side_angstrom": 10.96, "positions_angstrom": {"Ga": [[1.562, 9.364, 10.101], [2.866, 6.409, 0.671], [6.21, 7.831, 5.405], [1.869, 4.577, 5.971], [7.313, 10.275, 3.827], [2.945, 2.647, 3.949], [4.981, 2.295, 6.433], [9.484, 8.944, 9.322], [7.676, 5.23, 3.133]], "In": [[4.13, 5.157, 8.619], [4.415, 0.498, 9.436], [1.435, 8.766, 5.958], [10.537, 3.758, 3.772], [10.307, 9.804, 4.071], [5.318, 8.322, 1.9], [8.46, 10.25, 0.772], [4.281, 10.292, 4.847], [1.541, 0.803, 6.638], [6.555, 4.955, 6.023], [8.432, 2.503, 1.18], [0.791, 1.169, 1.761], [4.53, 5.505, 3.597], [1.518, 3.036, 8.603], [8.775, 5.832, 9.041], [0.995, 6.725, 8.702], [9.924, 1.35, 9.445]], "O": [[1.117, 10.799, 3.288], [4.817, 1.45, 0.249], [8.332, 10.558, 5.33], [2.79, 8.893, 4.366], [7.707, 6.827, 5.823], [10.737, 3.448, 9.621], [1.226, 2.535, 3.421], [3.705, 1.566, 5.317], [1.645, 10.275, 0.722], [2.534, 4.894, 10.355], [8.945, 1.862, 7.515], [1.108, 5.814, 1.537], [7.338, 6.265, 10.5], [4.166, 10.181, 2.361], [6.256, 4.377, 4.062], [5.506, 9.624, 9.007], [10.132, 3.656, 1.695], [9.394, 1.98, 3.964], [2.425, 7.655, 7.353], [3.011, 9.958, 9.189], [6.178, 8.812, 3.821], [4.843, 4.033, 7.008], [8.72, 9.771, 2.785], [10.246, 6.104, 7.554], [5.902, 0.538, 4.042], [6.841, 2.586, 6.099], [3.35, 2.425, 9.275], [4.848, 7.04, 0.068], [8.76, 10.582, 9.624], [10.538, 8.038, 5.294], [6.674, 9.098, 0.525], [1.967, 7.549, 10.408], [8.097, 2.446, 10.047], [4.041, 4.901, 1.541], [9.675, 8.554, 0.228], [0.271, 8.838, 8.805], [3.106, 4.359, 4.623], [1.71, 2.683, 0.625], [7.215, 0.858, 1.701], [5.013, 6.461, 5.384], [3.303, 7.568, 2.104], [7.504, 4.593, 7.923], [2.126, 5.046, 7.765], [5.635, 1.452, 8.005], [8.807, 4.669, 4.747], [5.229, 4.138, 10.176], [9.181, 6.292, 2.75], [0.831, 1.001, 8.611], [7.267, 4.138, 1.605], [0.444, 5.243, 5.034], [0.205, 10.48, 5.877], [5.068, 7.034, 8.354], [0.352, 8.344, 2.62], [3.976, 2.388, 2.451], [5.362, 9.178, 6.305], [3.042, 10.308, 6.635], [9.931, 1.005, 0.73], [8.129, 7.893, 8.688], [6.193, 6.426, 2.419], [1.379, 2.845, 6.485], [10.416, 5.99, 10.448]], "Sn": [[4.049, 8.792, 7.814], [5.961, 5.364, 0.656], [2.154, 9.238, 2.46], [9.696, 6.304, 5.586], [7.226, 2.663, 8.312], [8.494, 1.536, 5.613], [3.647, 3.179, 0.261], [6.362, 7.972, 9.788], [0.49, 4.327, 0.324], [5.266, 0.914, 2.125], [10.381, 7.088, 1.395]]}}, "structure_relaxed_by_dft": {"cubic_cell_side_angstrom": 10.903, "positions_angstrom": {"Ga": [[1.569, 9.307, 10.117], [2.839, 6.336, 0.774], [6.293, 7.85, 5.256], [1.823, 4.565, 5.89], [7.34, 10.542, 3.666], [2.783, 2.646, 3.895], [4.9, 2.298, 6.333], [9.507, 8.813, 9.239], [7.531, 5.18, 2.974]], "In": [[4.101, 5.149, 8.501], [4.397, 0.475, 9.347], [1.406, 8.644, 6.082], [10.469, 4.056, 3.482], [10.221, 9.796, 4.198], [5.325, 8.315, 1.883], [8.512, 10.114, 0.788], [4.3, 10.221, 4.903], [1.621, 0.812, 6.554], [6.485, 4.968, 6.037], [8.358, 2.405, 1.285], [0.735, 1.139, 1.77], [4.461, 5.558, 3.558], [1.471, 2.996, 8.477], [8.758, 5.665, 9.057], [1.063, 6.628, 8.774], [9.846, 1.324, 9.322]], "O": [[1.091, 10.752, 3.343], [4.849, 1.446, 0.229], [8.48, 0.17, 5.033], [2.759, 8.882, 4.466], [7.728, 6.727, 5.651], [10.617, 3.438, 9.459], [1.047, 2.576, 3.379], [3.514, 1.571, 5.307], [1.574, 10.2, 0.808], [2.434, 4.891, 10.283], [8.925, 1.968, 7.374], [1.091, 5.638, 1.642], [7.337, 6.22, 10.498], [4.088, 10.077, 2.28], [6.262, 4.401, 4.045], [5.614, 9.597, 8.931], [10.013, 3.688, 1.453], [8.998, 2.433, 3.46], [2.518, 7.548, 7.411], [3.136, 9.745, 9.332], [6.226, 8.948, 3.75], [4.694, 4.054, 6.862], [8.737, 9.615, 2.804], [10.266, 6.009, 7.627], [5.713, 0.652, 4.073], [6.736, 2.67, 6.047], [3.296, 2.366, 9.198], [4.787, 7.035, 0.055], [8.782, 10.444, 9.556], [10.418, 7.994, 5.413], [6.716, 9.017, 0.51], [1.829, 7.495, 10.584], [7.986, 2.3, 10.009], [4.004, 4.833, 1.509], [9.691, 8.418, 0.245], [0.365, 8.737, 8.744], [3.066, 4.356, 4.529], [1.671, 2.606, 0.565], [7.125, 0.679, 1.878], [5.033, 6.513, 5.296], [3.336, 7.432, 2.264], [7.341, 4.569, 7.986], [2.104, 4.987, 7.702], [5.555, 1.44, 7.9], [8.961, 4.306, 5.28], [5.123, 4.116, 10.056], [9.241, 5.954, 2.89], [0.846, 0.957, 8.541], [7.106, 4.042, 1.508], [0.506, 5.384, 4.904], [0.273, 10.378, 5.96], [5.15, 6.964, 8.299], [0.374, 8.203, 2.724], [3.789, 2.322, 2.385], [5.453, 9.116, 6.281], [3.158, 10.282, 6.76], [9.846, 0.952, 0.721], [8.157, 7.748, 8.613], [6.183, 6.412, 2.347], [1.238, 2.849, 6.361], [10.386, 5.946, 10.433]], "Sn": [[4.139, 8.726, 7.794], [5.868, 5.332, 0.573], [2.133, 9.162, 2.547], [9.697, 6.188, 5.703], [7.188, 2.586, 8.234], [8.563, 2.166, 5.375], [3.597, 3.117, 0.218], [6.414, 7.925, 9.721], [0.507, 4.263, 0.22], [5.128, 0.892, 2.127], [10.405, 6.982, 1.444]]}}, "run_times": ["r²SCAN response to a field in our DFT code, 4 runs (98 to 103 atoms): 29 to 32 s each on one H100."]}